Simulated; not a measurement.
{"formula": "FeF2", "space_group": "P4_2/mnm", "property": "the bulk modulus, at the volume where the RPA's energy is least", "method": {"name": "the RPA on the bulk modulus, starting from the crystal as relaxed in r²SCAN+U (U = 2.5 eV on Fe)", "program": "VASP 6.6.1; our DFT code", "by_quantity": ["bulk modulus: RPA"], "in_general": "Exact exchange plus correlation in the random-phase approximation (RPA), on r²SCAN's orbitals, at five volumes, without vibrations. The ground state's own method gives the curve's shape. Against measurements listed by Goldzak et al. (2022) and Levämäki et al. (2014), it missed on average by 2% for seven simple insulators, 4% for ten nonmagnetic transition metals and 7% for five soft metals. r²SCAN missed by 3, 8 and 6%. VASP gives the exchange and correlation energies, or our DFT code for a soft metal, and in a check the other repeats them. Our own scripts choose the cells, combine and extrapolate the runs, and fit the curve.", "caveats": ["The error is judged from the energies' scatter and their changes with the settings, and from the error of the volume, on which a modulus depends steeply. It leaves out the RPA's own error."]}, "notes": ["VASP calculated the energy by the RPA, with exact exchange, on r²SCAN's orbitals, at 10.03, 11.09, 12.25, 13.54 and 14.97 Å³ per atom. The cell's shape changes as it does under a slight pressure in r²SCAN+U. At each volume, r²SCAN+U relaxed the atoms.", "The error is judged from the energies' scatter and their changes with the settings, and from the error of the volume, on which a modulus depends steeply. It leaves out the RPA's own error. The calculations went as far as 80 k-points."], "structure": {"cell": {"a": 4.704, "c": 3.322}, "sites": [["Fe", "2a", 0, 0, 0], ["F", "4f", 0.3007, 0.3007, 0]], "relaxed_in": "r²SCAN+U (U = 2.5 eV on Fe)", "starting_structure": "a measured one from the Crystallography Open Database"}, "values": {"bulk_modulus_by_the_RPA_in_GPa": 107}, "notes_on_the_results": {"notes": ["Bulk modulus by the RPA: 107 ± 13 GPa, at zero pressure and without vibrations. That is at 12.29 Å³ per atom, where its energy is least.", "From the same cells r²SCAN+U gives 107 GPa, at its own 12.25 Å³ per atom.", "At those volumes the RPA's energy lies 194, 45, 0, 30 and 137 meV per atom above the lowest of them, and r²SCAN+U's figures are 186, 42, 0, 41 and 146.", "It was run with spin, in the magnetic order that it was relaxed in. r²SCAN's orbitals give it up to 3.6 μB on an atom at the smallest volume, and 3.6 at the largest.", "r²SCAN+U's curve is scaled and tilted to fit the RPA's energies, which scatter about it by 3.2 meV per atom. The symmetry is kept, so nothing here tests whether the crystal is stable."], "on_the_method": {"uncertainty_of_the_calculation": {"bulk modulus": "12 GPa"}}}, "run_times": {"this_calculation": ["Our DFT code, r²SCAN+U relaxation in a fixed cell, 7 runs (6 atoms, 504 k-points, spin-polarised): from 9 s (1 step) to 49 s (3 steps) on 16 vCPUs, summing to 3.1 min."]}}